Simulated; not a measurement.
{"formula": "KPb2OsO6", "space_group": "P2_1/c", "property": "magnetic ground state among collinear orders", "method": {"name": "r²SCAN", "program": "dft", "known_error": "On oxides and halides that come out as metals without a U in our tests, it told rightly whether a magnet has a net moment or is an antiferromagnet in 25 of 44, and gave moments to 32 of 38 that have no magnetic order. Its competing phases and elements may have used any of our builds. Put on one zero, their energies agreed within 0.13 meV per atom in nine of ten, but about one magnetic run in fifty ended in another state."}, "notes": ["The moments are spins alone, and a site's is that within a sphere whose radius is about 0.4 of its atom's shortest bond. That holds only a third to three quarters of a 4d or 5d ion's spin.", "A label such as O1 counts that element's sites, in the structure's order.", "The values with spin–orbit coupling rest on a further run, with no atom moved and the spins started along c. All the others leave it out.", "The polarisation is averaged over about 0.1 eV.", "Without a U, r²SCAN can turn an insulating oxide or halide with moments into a metal.", "The magnetic orders were compared without spin–orbit coupling, which is strong on Os, and can change which is lowest.", "r²SCAN can give a metal moments that are too large, or that the real one lacks, and can choose the wrong order."], "caution": "Some of these results are doubtful; see the notes after them.", "values": {"magnetic_order": "ferromagnetic", "kind_of_order_is_decided_in_this_method": false, "net_moment_μB_per_formula_unit": 1.0, "magnetisation_T": 0.075, "site_moments_μB": {"Os": 0.47, "O1": 0.05}, "spin_polarisation_at_fermi_level_percent": 100, "whole_band_gap_of_the_insulating_spin_eV": 0.82, "with_spin_orbit": {"sizes_of_spin_moments_μB": {"Os": 0.43}, "net_spin_moment_μB_per_formula_unit": 0.92}, "without_it_on_the_same_k_points": {"sizes_of_spin_moments_μB": {"Os": 0.47}, "net_spin_moment_μB_per_formula_unit": 1.0}, "list_of_orders": [{"order": "parallel spins", "energy_meV_per_magnetic_atom": 0}, {"order": "spins opposed in none of the Os–Os pairs at 5.66 Å, 1/4 at 5.98 Å and half at 6.56 Å", "energy_meV_per_magnetic_atom": 13.1}, {"order": "spins opposed in none of the Os–Os pairs at 5.66 Å, half at 5.98 Å and all at 6.56 Å", "energy_meV_per_magnetic_atom": 30}, {"order": "spins opposed in none of the Os–Os pairs at 5.66 Å, half at 5.98 Å and none at 6.56 Å", "energy_meV_per_magnetic_atom": 32}, {"order": "spins opposed in all of the Os–Os pairs at 5.66 Å, none at 5.98 Å and none at 6.56 Å (0.3 μB on Os)", "energy_meV_per_magnetic_atom": 47}]}, "structure": {"cell": {"a": 5.657, "b": 6.564, "c": 9.994, "beta": 123.26}, "sites": [["K", "2a", 0, 0, 0], ["Pb", "4e", 0.2177, 0.0393, 0.7216], ["Os", "2d", 0.5, 0, 0.5], ["O", "4e", 0.1876, 0.1458, 0.4845], ["O", "4e", 0.2485, 0.7123, 0.8908], ["O", "4e", 0.418, 0.1095, 0.3032]], "relaxed_in": "r²SCAN", "starting_structure": "a calculated one from the Alexandria database"}, "ground_state": {"method": "r²SCAN", "program": "dft", "energy_above_hull_meV_per_atom": 16}, "notes_on_the_results": {"notes": ["By their coarse meshes of k-points, the list's energies can be several meV off.", "The magnetic order is undecided, since the lowest states are too close to rank with confidence. One of them has opposed spins and no net moment, and the values are for another.", "This is the lowest state found from ten collinear starts. The list's distances and energies, per Os, are from rougher runs with fewer k-points, on the structure relaxed from parallel spins. With the two compared states relaxed and with the full k-points, the best other state (spins opposed in all of the pairs at 5.66 Å, half at 5.98 Å and none at 6.56 Å) lies 2.5 meV per Os higher. The best other state turns over less often than the simplest orders do, as with two layers up and two down, or unevenly, as with one spin in four. Against parallel spins, the lowest of the simplest lies at +25 meV per Os with the full k-points. The list leaves out further states, from +48 up.", "The best other state, which lay at +49 meV per Os in the rougher runs, has relaxed into a structure that differs from the ground state's by a strain of up to 1.2% and shifts of up to 0.29 Å. A start with parallel spins that is relaxed from there reaches no clearly lower form.", "It is a half-metal, with its gap in the minority spin."]}}